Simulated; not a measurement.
{"formula": "BaFe(BO3)2", "space_group": "P-1", "property": "effective masses", "method": {"name": "r²SCAN+U without spin–orbit coupling or phonons, as the bare bands' conductivity masses, averaged over each edge's carriers at 300 K", "program": "The DFT code and BoltzTraP2 26.3.1"}, "notes": ["A carrier's mass is the harmonic mean over directions.", "The distance to the next band is the least at one k-point, among the states within 0.1 eV of the edge.", "The moments are held in their order, which a real crystal may have lost at 300 K. Another order, even of nearly the same energy, can halve or double a heavy mass.", "These masses can depend strongly on the U, and with the same U two codes differed by a quarter in one of our tests. Real carriers in such a crystal may hop as small polarons, which are left out.", "The remaining notes are on the crystal's structure and ground state.", "In our tests on oxides, the gap in r²SCAN with a U missed measured ones by 0.5 eV on average, and was about as often too wide as too narrow.", "r²SCAN+U can choose the wrong magnetic order, or give one to a crystal that really has none."], "caution": "Some of these results are doubtful; see the notes after them.", "structure": {"cell": {"a": 4.835, "b": 4.971, "c": 6.354, "alpha": 91.69, "beta": 111.01, "gamma": 118.51}, "sites": [["Ba", "1a", 0, 0, 0], ["Fe", "1g", 0, 0.5, 0.5], ["B", "2i", 0.4562, 0.2353, 0.6834], ["O", "2i", 0.227, 0.3185, 0.6993], ["O", "2i", 0.2356, 0.5265, 0.3121], ["O", "2i", 0.3978, 0.9462, 0.7082]], "relaxed_in": "r²SCAN+U (U = 2.5 eV on Fe)", "starting_structure": "a calculated one from the Alexandria database"}, "values": {"electron_mass_mₑ": 6.4, "electron_masses_by_direction_mₑ": {"at 13° from [10−1]": 4.3, "at 16° from b": 5.7, "at 22° from [111]": 15}, "electron_density_of_states_mass_mₑ": 5.3, "effective_density_of_conduction_states_at_300_K_per_cm3": 3.1e+20, "distance_to_the_next_conduction_band_of_its_spin_eV": 1.83, "hole_mass_mₑ": 4.9, "hole_masses_by_direction_mₑ": {"at 11° from [110]": 2.4, "at 17° from [1−10]": 8.5, "at 14° from the normal to the ab plane": 15}, "hole_density_of_states_mass_mₑ": 7.7, "effective_density_of_valence_states_at_300_K_per_cm3": 5.4e+20, "distance_to_the_next_valence_band_of_its_spin_eV": 0.11}, "ground_state": {"method": "r²SCAN+U", "program": "dft", "energy_above_hull_meV_per_atom": 85, "magnetic_order": "antiferromagnetic", "kind_of_order_is_decided_in_this_method": false}, "notes_on_the_results": {"notes": ["The gap of these bands, 0.45 eV, is well under HSE06's, 1.32, but HSE06 can overstate the gaps of such compounds, so either may be the nearer.", "The real crystal may be a metal, without these band edges.", "The magnetic cell is twice as large as the crystal's primitive cell. That folds the bands, so the next band can be the same one, brought from another wavevector.", "The remaining notes are on the crystal's structure and ground state.", "The crystal's relaxation began in space group R-3 with 10 atoms in the primitive cell, and didn't keep that symmetry.", "The magnetic order is undecided, since the states that were compared may fill their orbitals differently.", "Against the structure on which the magnetic orders were first compared, the lowest one's relaxation strains the crystal by up to 3.3% and shifts atoms by up to 0.12 Å."], "on_the_method": {"known_error": "We have no test on magnets or on bands as narrow as its electrons' and holes', whose masses depend strongly on the functional and the U, and whose real carriers often hop as small polarons."}}, "run_times": {"this_property": ["r²SCAN+U single point with band energies, 5 runs (20 atoms, 200 k-points, spin-polarised): from 30 s (bands at 95 k-points) to 74 s (bands at 122 k-points) on 16 vCPUs (AMD EPYC), summing to 5.0 min.", "BoltzTraP2, band interpolation and Boltzmann transport (20 atoms, 8 bands, 475 irreducible k-points): 11 s on 4 vCPUs (AMD EPYC).", "Together these used 81 vCPU-minutes."]}}